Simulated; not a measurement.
{"formula": "C8H21Cl2NOPdS2", "space_group": "P-1", "property": "relaxed structure and formation energy", "method": {"name": "r²SCAN+rVV10", "program": "dft", "known_error": "On molecular and organic crystals with hydrogen in our tests, none with a Hubbard U, it put 14 formation energies 0.1 eV per atom below their measured enthalpies, and made volumes 5% too small, on average. Its competing phases and elements may have used any of our builds. Put on one zero, their energies agreed within 0.13 meV per atom in nine of ten, but about one magnetic run in fifty ended in another state."}, "notes": ["The hull is built from a list of measured and predicted phases of these elements, in the same method. Most of those were relaxed by a learned potential and then loosely by DFT, which in a few left the potential's cell as it was.", "In our tests the cohesive energies of 22 transition metals missed by 0.4 eV per atom on average, and a compound carries its elements' errors in proportion.", "The formation energy leaves out zero-point energy, which matters with so much hydrogen, and in our tests those of compounds rich in N–H bonds lay 0.06 to 0.19 eV per atom below their measured enthalpies.", "The cohesive energy is relative to free atoms, and not to free molecules.", "An organic compound can lie far above the hull and still keep, since its bonds change only over high barriers.", "The groups are judged by their atoms' distances, and leave out bonds to metals.", "A label such as H1 counts that element's sites, in the structure's order.", "Our list of phases has no other structure of this formula, so none was compared.", "In a crystal of molecules, the gap in r²SCAN+rVV10 was typically 35 to 45% narrower than by G₀W₀ in our tests."], "structure": {"cell": {"a": 5.098, "b": 11.299, "c": 12.571, "alpha": 86.48, "beta": 89, "gamma": 77.21}, "sites": [["N", "2i", 0.207, 0.2691, 0.3577], ["H", "2i", -0.0053, 0.268, 0.855], ["H", "2i", 0.0284, 0.138, 0.4412], ["H", "2i", 0.0381, 0.8404, 0.698], ["H", "2i", 0.0518, 0.4271, 0.6345], ["H", "2i", 0.0858, 0.8135, 0.3848], ["H", "2i", 0.0879, 0.5285, 0.8574], ["H", "2i", 0.0849, 0.1277, 0.1297], ["H", "2i", 0.1189, 0.6313, 0.5554], ["H", "2i", 0.1537, 0.5282, 0.0642], ["H", "2i", 0.1581, 0.62, 0.6953], ["H", "2i", 0.1195, 0.9175, 0.0561], ["H", "2i", 0.1202, 0.9126, 0.1967], ["H", "2i", 0.2196, 0.1781, 0.62], ["H", "2i", 0.2483, 0.4861, 0.4255], ["H", "2i", 0.2484, 0.3229, 0.7815], ["H", "2i", 0.2595, 0.3109, 0.9222], ["H", "2i", 0.3044, 0.9628, 0.3438], ["H", "2i", 0.336, 0.2663, 0.4215], ["H", "2i", 0.3613, 0.0858, 0.0439], ["H", "2i", 0.4244, 0.8648, 0.1251], ["H", "2i", 0.5136, 0.0458, 0.4025], ["Pd", "2i", 0.4274, 0.2889, 0.2227], ["C", "2i", 0.014, 0.6224, 0.6313], ["C", "2i", 0.0377, 0.5384, 0.1382], ["C", "2i", 0.1033, 0.4893, 0.3618], ["C", "2i", 0.1164, 0.1528, 0.3626], ["C", "2i", 0.1247, 0.3328, 0.8536], ["C", "2i", 0.2331, 0.9313, 0.1255], ["C", "2i", 0.2726, 0.0608, 0.1194], ["C", "2i", 0.3561, 0.0513, 0.3433], ["O", "2i", 0.085, 0.129, 0.6294], ["S", "2i", 0.2979, 0.4962, 0.2394], ["S", "2i", 0.4821, 0.9194, 0.7832], ["Cl", "2i", 0.327, 0.6909, 0.9307], ["Cl", "2i", 0.4865, 0.7102, 0.4303]], "relaxed_in": "r²SCAN+rVV10", "before_relaxation": {"source": "a measured one from the Crystallography Open Database", "space_group": "P-1", "cell": {"a": 5.187, "b": 11.41, "c": 12.877, "alpha": 86.36, "beta": 89.31, "gamma": 77.17}, "sites": [["N", "2i", 0.1928, 0.2788, 0.3563], ["H", "2i", 0.0042, 0.2779, 0.8585], ["H", "2i", 0.0177, 0.1542, 0.4292], ["H", "2i", 0.0328, 0.8317, 0.6915], ["H", "2i", 0.0444, 0.43, 0.6453], ["H", "2i", 0.059, 0.823, 0.384], ["H", "2i", 0.0755, 0.5149, 0.8591], ["H", "2i", 0.1, 0.1125, 0.1399], ["H", "2i", 0.1123, 0.6154, 0.5694], ["H", "2i", 0.1279, 0.533, 0.0682], ["H", "2i", 0.1508, 0.6069, 0.6908], ["H", "2i", 0.1578, 0.9211, 0.0687], ["H", "2i", 0.1679, 0.9118, 0.1907], ["H", "2i", 0.189, 0.172, 0.617], ["H", "2i", 0.2074, 0.4975, 0.4155], ["H", "2i", 0.2237, 0.3273, 0.7965], ["H", "2i", 0.2352, 0.3126, 0.9183], ["H", "2i", 0.2679, 0.9879, 0.3453], ["H", "2i", 0.283, 0.274, 0.4057], ["H", "2i", 0.3335, 0.0879, 0.06], ["H", "2i", 0.4307, 0.8824, 0.1265], ["H", "2i", 0.4509, 0.0536, 0.4053], ["Pd", "2i", 0.4134, 0.2936, 0.2267], ["C", "2i", 0.0225, 0.6116, 0.6357], ["C", "2i", 0.0415, 0.5407, 0.1354], ["C", "2i", 0.0958, 0.4978, 0.3555], ["C", "2i", 0.0987, 0.1652, 0.3621], ["C", "2i", 0.12, 0.3328, 0.859], ["C", "2i", 0.256, 0.9327, 0.1285], ["C", "2i", 0.2743, 0.063, 0.1279], ["C", "2i", 0.3297, 0.062, 0.3472], ["O", "2i", 0.0815, 0.1334, 0.6318], ["S", "2i", 0.2907, 0.4995, 0.2373], ["S", "2i", 0.4991, 0.9126, 0.7733], ["Cl", "2i", 0.3374, 0.6922, 0.9201], ["Cl", "2i", 0.4882, 0.7117, 0.4383]]}}, "values": {"formation_energy_eV_per_atom": -0.313, "energy_above_hull_meV_per_atom": 93, "cohesive_energy_eV_per_atom": 3.97, "band_gap_eV": 2.88, "gap_is_direct": false, "least_direct_gap_eV": 2.89, "density_g_per_cm3": 1.83, "volume_Å3_per_atom": 9.79, "magnetic_order": "none", "covalent_groups_of_non_metals_per_formula_unit": {"C8H19NS2": 1, "H2O": 1}, "dimensions_of_bonding": 0, "is_polar": false, "nearest_neighbours_Å": {"H–O": 0.98, "N–H": 1.04, "H–C": 1.09, "C–S": 1.82, "N–Pd": 2.05, "H–Cl": 2.14, "Pd–Cl": 2.31}, "neighbours": {"N": "1 H at 1.04 Å, 2 C at 1.48 Å (C–N–C 114°) and 1 Pd at 2.05 Å", "H1, H2, H3, H4, H6, H7, H8, H9, H10, H11, H12, H14, H15, H16, H17, H19, H20 and H21": "1 C at 1.09 to 1.10 Å", "H5 and H13": "1 O at 0.98 Å, facing 1 Cl at 2.18 to 2.22 Å (O–H···Cl 170°)", "H18": "1 N at 1.04 Å, facing 1 Cl at 2.14 Å (N–H···Cl 165°)", "Pd": "1 N at 2.05 Å, 2 S at 2.30 and 2.31 Å and 1 Cl at 2.31 Å [PdNS₂Cl square, angles 87 to 94°]", "C1 and C4": "2 H at 1.09 to 1.10 Å (108 to 109° apart), 1 N at 1.48 Å and 1 C at 1.51 Å (N–C–C 108 to 109°)", "C2, C3, C7 and C8": "2 H at 1.09 Å (107 to 109° apart), 1 C at 1.51 to 1.52 Å and 1 S at 1.82 Å (C–C–S 111 to 112°)", "C5 and C6": "3 H at 1.09 Å and 1 C at 1.52 Å", "O": "2 H at 0.98 Å (104° apart)", "S1 and S2": "2 C at 1.82 Å (103° apart) and 1 Pd at 2.30 to 2.31 Å", "Cl1": "1 Pd at 2.31 Å", "Cl2": "3 H (1 at 2.14, 1 at 2.18 and 1 at 2.22 Å)"}, "lowest_mixture_of_other_formulas": [{"formula": "CH4", "space_group": "I-43m", "share_of_atoms": 0.486, "formation_energy_eV_per_atom": -0.258, "structure_is_from": "the Materials Project"}, {"formula": "NH4Cl", "space_group": "P-43m", "share_of_atoms": 0.167, "formation_energy_eV_per_atom": -0.706, "structure_is_from": "the Materials Project"}, {"formula": "(H3O)Cl", "space_group": "R3m", "share_of_atoms": 0.139, "formation_energy_eV_per_atom": -0.969, "structure_is_from": "the Materials Project"}, {"formula": "C", "share_of_atoms": 0.125}, {"formula": "PdS2", "space_group": "Pbca", "share_of_atoms": 0.083, "formation_energy_eV_per_atom": -0.343, "structure_is_from": "the Materials Project"}], "energy_above_that_mixture_meV_per_atom": 93}, "measured": ["Measured at an unlisted temperature: a = 5.187 Å, b = 11.410 Å, c = 12.877 Å, α = 86.36°, β = 89.31° and γ = 77.17° (Bai et al., CrystEngComm, 2010; COD 7211923). The relaxed volume is 5.0% smaller. In the measured cell, the relaxed fractional coordinates put every atom but H within 0.18 Å of its measured place, and every H within 0.34 Å. A measured place of H is often rough, above all where it was found with X-rays, which hardly see H and put it too near the atom that it is bonded to."], "notes_on_the_results": {"notes": ["DFT reaches this structure both by itself and after a learned potential has taken the relaxation's first steps. No distortion of lower symmetry was looked for, except any that an order of spins or orbitals brings, so the crystal may be unstable against one.", "The strongest bonds, judged by their lengths, form separate PdC₈NH₁₉S₂Cl and H₂O groups and single Cl atoms, and the shortest contact between those is H–Cl at 2.14 Å. Between atoms other than H it is C–O at 3.13 Å.", "The formation energy is relative to N₂ molecules, H₂ molecules, fcc Pd (ferromagnetic in r²SCAN+rVV10, unlike the real metal; the moments lower that metal by about 10 meV per Pd atom), graphite, O₂ molecules, orthorhombic S₈ and Cl₂ molecules.", "No moments survive from a start with parallel spins.", "The band gap is indirect, from the zone-boundary point k = (0.5, 0, 0.5) to a point near k = (0.28, 0.14, −0.07). The least direct gap lies at a point near k = (0.48, 0.12, −0.26). Here k is in the reciprocal axes of the conventional cell."]}, "run_times": {"relaxation_and_ground_state": ["The learned potential PET-MAD, first guess at the structure, which DFT may not use (72 atoms): 59 s on 4 vCPUs (AMD EPYC).", "r²SCAN+rVV10 single point, 2 runs (72 atoms, 16 k-points, spin-polarised): 12 to 26 s each on 16 vCPUs.", "r²SCAN+rVV10 relaxation, 3 runs (72 atoms): from 22 s (12 k-points, 8 steps) to 81 s (64 k-points, 2 steps) on 16 vCPUs, summing to 2.1 min.", "r²SCAN+rVV10 single point with band energies, 3 runs (72 atoms, 16 k-points): from 20 s (bands at 15 k-points) to 24 s (bands at 60 k-points) on 16 vCPUs, summing to 65 s.", "Together these used 65 vCPU-minutes."]}}